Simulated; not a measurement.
{"formula": "Cu4SnP10", "space_group": "R3m", "property": "barrier to an ion's migration", "of": {"ion": "Cu", "charge": 1, "mechanism": "vacancy", "path": "the easiest"}, "method": {"name": "HSE06 in a supercell, on paths from nudged elastic bands in the learned potential PET-MAD", "program": "The DFT code, with UPET 0.3.1 and ASE 3.30 for the paths", "known_error": "In our tests on 21 barriers of charged defects in insulators, nearly all of them vacancies, HSE06 missed the measured one by 0.16 eV on average and was too low in 17, where r²SCAN missed by 0.13 eV."}, "notes": ["The barrier is the least energy, above the lowest form of one isolated vacancy, at which the hops that were found join into an endless path. The energy to make the vacancy, its binding to other defects, and zero-point motion are left out.", "The supercell has 60 atoms and repeats every 10.3 Å, with the crystal's lattice held. The vacancy is made by removing Cu⁺, against a uniform background charge, so no polaron goes with it. The lattice is r²SCAN's, and HSE06's own could give another barrier. The potential has no notion of charge, so its own energies may be those of another charge.", "The potential's own figures and the size corrections come from structures that the learned potential PET-MAD relaxed and DFT didn't. The potential was trained on r²SCAN, and has no notion of charge.", "Each energy has its own size correction, for the strain between the defect and its periodic copies, which the potential finds in a cell of 240 atoms.", "HSE06 samples the supercell's whole zone with a mesh of 4 k-points.", "The limiting hop is that of DFT's path, and needn't be the one that sets the potential's own barrier.", "An element's sites are numbered in the order in which the structure lists them.", "The search follows a limited number of forms and hops, and can miss a lower path.", "Fixed settings of the search for hops, unless a run says otherwise: BFGS relaxes the defect's forms to 0.015 eV/Å or for 150 steps, whichever comes first. Each hop is first relaxed halfway along, in up to 5 of the roomiest ways past the atoms in between. Only hops that may bear on a barrier, and a few more, get a band, by one of those ways. Another way gets one only if its middle lies below that band's top, so a lower way can be missed. A band starts with 5 to 9 images between its ends, and has springs of 1 eV/Å² and the improved tangent. FIRE moves it to 0.3 eV/Å or for 25 steps, and then, with its top image climbing and looser limits for the others, to 0.04 eV/Å or for 80 steps. A band that passes a resting place is split there. A top image that hasn't settled is then moved on its own, by BFGS. A hop is given up if its ends relax to other places, if over 0.12 eV/Å is left on its top image, or if an atom jumps over 2.2 Å between images. In a larger cell BFGS relaxes each form and saddle to 0.01 eV/Å or for 110 steps, with a saddle kept from moving along its unstable mode, or along its band if none is found. It counts as lost there if its fastest atom's distance to one of its 4 nearest neighbours changes by over 0.3 Å. Any band still running 120 minutes into the search is stopped, and so is any relaxation at 180 minutes.", "Fixed settings of the denser bands in PET-MAD: up to 12 hops that still have no saddle, and may decide the easiest path or the barrier that was asked for, get such bands from two starts, and keep the lower. Those have 7 to 35 images between their ends, whatever number the run has set, and springs of 5 eV/Å². FIRE moves them whole for up to 250 steps, and only then do their top images climb, by BFGS. They are given up 220 minutes into the search, and in this potential the search's other two limits on time are 180 minutes longer than usual.", "Fixed settings of DFT's correction of a hop: it takes up to 10 quasi-Newton steps, which start from the potential's force constants and move no atom over 0.2 Å. They end once the next is predicted to change the energy by under 0.02 eV, or 0.06 after the last that is allowed, and that change is added. A saddle whose first forces reach 0.15 eV/Å (rms) is also tested by a step off it, if any step is left. HSE06 takes its own such steps after the semilocal functional's, from that one's geometry and force constants wherever it has settled the cell.", "The values leave out spin–orbit coupling."], "values": {"barrier_eV": 1.06, "path_crosses_the_crystal": "in the ab plane", "hops_calculated_in_DFT": [{"between": "Cu2 and Cu2", "length_Å": 3.71, "direction": "along a", "saddle_above_the_lowest_form_eV": 1.02}, {"between": "Cu2 and Cu2", "length_Å": 3.56, "direction": "along a", "saddle_above_the_lowest_form_eV": 1.06}], "neighbours_of_the_moving_ion": {"at_the_limiting_saddle": "2 P at 2.23 to 2.42 Å, 1 more P at 2.61 Å and 1 Cu at 2.61 Å", "nearest_other_atom_there": "P at 2.62 Å", "nearest_P_there_had_they_not_moved": "2.14 to 2.48 Å", "nearest_P_when_it_is_on_its_lattice_site": "3 at 2.23 Å"}, "size_correction_in_the_barrier_eV": -0.04, "by_the_learned_potential_alone": {"barrier_eV": 1.07, "energies_along_the_limiting_hop_without_size_correction_eV": [0.0, 0.17, 0.76, 1.04, 0.9, 0.58, 0.28, 0.08, 0.0], "limiting_hop_bows_by_Å": 0.8}}, "structure": {"cell": {"a": 7.276, "c": 17.762}, "sites": [["Cu", "3a", 0, 0, 0], ["Cu", "9b", 0.1632, 0.8368, 0.2067], ["Sn", "3a", 0, 0, 0.4279], ["P", "3a", 0, 0, 0.873], ["P", "9b", 0.1631, 0.8369, 0.832], ["P", "9b", 0.1647, 0.8353, 0.7092], ["P", "9b", 0.1713, 0.8287, 0.3326]], "relaxed_in": "r²SCAN", "starting_structure": "a calculated one from the Materials Project"}, "ground_state": {"method": "r²SCAN", "program": "dft", "energy_above_hull_meV_per_atom": 0, "magnetic_order": "none"}, "notes_on_the_results": {"notes": ["As the potential relaxes it, without DFT, the vacancy is lowest at Cu2. It is 0.33 eV higher at Cu1.", "For comparison, r²SCAN by the DFT code puts the limiting saddle 1.04 eV above the same form of the vacancy, with the same correction for the cell's size, where HSE06 has 1.06.", "On the vacancy as r²SCAN had relaxed it, HSE06 found forces of 0.31 eV/Å (rms), and took 1 step, which moved atoms by up to 0.09 Å. On the saddle as r²SCAN had relaxed it, HSE06 found forces of 0.31 eV/Å (rms), and took 1 step, which moved atoms by up to 0.12 Å.", "Of 4 candidate hops, the potential has a finished band for each. With no correction for the cell's size, it has the limiting hop's top at 1.04 eV. The lowest hops that this calculation left to the potential are one from Cu2 to Cu1, of 4.28 Å, with its top at 2.15 eV; one from Cu2 to Cu1, of 4.21 Å, at 2.20 eV.", "HSE06's barrier was sought only for the easiest path. In the semilocal functional, the easiest path takes 1.16 eV, and joining hops into one network in all three directions takes 2.40 eV, by a calculation that rests partly on structures which only the potential relaxed.", "In the supercell the potential has 1.07 eV for the saddle that limits its own easiest path, and on the same structures, with no atom moved, a second potential, PET-OMat, has 0.90 eV.", "The remaining notes are on the crystal's structure and ground state.", "At its size, the gap in r²SCAN is typically 20 to 40% too narrow, by our tests, and can be under half the real one."]}, "run_times": {"this_property": ["HSE06 single point, 9 runs: from 18 s (15 atoms, 3×3×3 k-mesh) to 49 s (59 atoms, 4 k-points, charged cell) on 16 vCPUs, summing to 6.3 min.", "r²SCAN single point, 5 runs: from 9 s (15 atoms, 3×3×3 k-mesh) to 28 s (59 atoms, 4 k-points, charged cell) on 4 vCPUs (AMD EPYC), summing to 1.9 min.", "r²SCAN single point, 2 runs (59 atoms, 4 k-points, charged cell): 10 to 12 s each on 16 vCPUs (AMD EPYC).", "The learned potential PET-MAD, relaxations and nudged elastic bands for a vacancy's hops, then single points of the smaller cell in PET-OMat (59 atoms, at least 4 paths, minima and saddles relaxed again with 239 atoms): 2.5 min on 16 vCPUs (Intel Xeon).", "The learned potential PET-MAD, finite-difference Hessian to precondition DFT's steps, 3 runs (59 atoms): 45 to 47 s each on 4 vCPUs (AMD EPYC), summing to 2.3 min.", "Together these used 2.7 vCPU-hours."]}}